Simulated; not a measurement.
{"formula": "KZn2(HPO4)(PO4)", "space_group": "P-1", "property": "refractive index and optical absorption", "method": {"name": "r²SCAN by independent particles, moved to HSE06's gap, without excitons, local fields, phonons or spin–orbit coupling", "program": "dft", "known_error": "In our tests on 54 crystals with direct gaps over 1.2 eV, it missed the refractive index measured below the gap by 3% on average, while Abbe numbers were about a quarter too high, and absorption near the edge was often only half the measured."}, "notes": ["The onsets share the error of HSE06's gap. In our tests on 19 crystals other than halides to which it gave over 6 eV, HSE06 missed the measured gap, mostly an edge of absorption, by 0.65 eV on average, and was usually too narrow.", "The remaining notes are on the crystal's structure and ground state.", "The gap in r²SCAN is typically 20 to 30% too narrow, by our tests."], "values": {"refractive_index_at_long_wavelengths": 1.53, "electronic_permittivity": 2.34, "refractive_index_at_589_nm": 1.54, "refractive_index_at_589_nm_by_polarisation": {"at 38° from c": 1.53, "at 29° from a": 1.54, "at 40° from b": 1.55}, "birefringence_at_long_wavelengths": 0.022, "birefringence_at_589_nm": 0.022, "abbe_number": 74, "onset_of_direct_absorption_at_1_per_μm_eV": 6.87, "onset_above_band_gap_eV": 0.84, "onset_of_direct_absorption_at_10_per_μm_eV": 7.5, "direct_absorption_at_589_nm_per_μm": 0, "efficiency_of_an_ideal_solar_cell_0.5_μm_thick_by_direct_absorption_percent": 0.0}, "structure": {"cell": {"a": 5.2, "b": 8.848, "c": 9.453, "alpha": 97.1, "beta": 101.8, "gamma": 107.02}, "sites": [["K", "2i", 0.0939, 0.3026, 0.3201], ["Zn", "2i", 0.1858, 0.8868, 0.109], ["Zn", "2i", 0.2752, 0.3843, 0.7643], ["H", "2i", 0.4645, 0.9237, 0.606], ["P", "2i", 0.3514, 0.7503, 0.3961], ["P", "2i", 0.4126, 0.2452, 0.0532], ["O", "2i", 0.0871, 0.6073, 0.3299], ["O", "2i", 0.2134, 0.2332, 0.8991], ["O", "2i", 0.2451, 0.1129, 0.1211], ["O", "2i", 0.3142, 0.7758, 0.9657], ["O", "2i", 0.3471, 0.8095, 0.5606], ["O", "2i", 0.3599, 0.8921, 0.3161], ["O", "2i", 0.3913, 0.3006, 0.5967], ["O", "2i", 0.464, 0.4067, 0.1514]], "relaxed_in": "r²SCAN", "starting_structure": "a measured one from the Crystallography Open Database"}, "ground_state": {"method": "r²SCAN", "program": "dft", "energy_above_hull_meV_per_atom": 0, "magnetic_order": "none"}, "notes_on_the_results": {"notes": ["Every transition is moved up by 1.32 eV, which makes the least direct gap 6.09 eV, as in HSE06. The band gap in HSE06 is 6.02 eV, and without phonons nothing is absorbed between the two.", "The transition across r²SCAN's least direct gap, at Γ, is forbidden or nearly so: its Kane energy 2|p|²/m is under 0.01 eV. The first transition at that point whose mean Kane energy is 1 eV or more lies 0.89 eV higher.", "Direct absorption that is under 1 per μm, but can still matter in a thick piece, begins at the least direct gap of 6.09 eV.", "Some polarisation reaches 1 per μm at 6.72 eV, and at 6.97 eV all of them do, a spread of 0.25 eV. The first polarisation lies at 44° from b and the last at 32° from a, 60° apart.", "Up to 13 eV, the mean ε₂, smoothed, has a peak of 1.1 at 9.4 eV."]}, "run_times": {"this_property": ["HSE06 single point with band energies (28 atoms, 16 k-points, bands at 5 k-points): 32 s on 16 vCPUs (AMD EPYC).", "r²SCAN single point with independent-particle optics, 2 runs (28 atoms, 56 k-points): 28 s (1 k-point for the optics, 54 empty bands) and 5.6 min (85 empty bands) on 16 vCPUs (AMD EPYC).", "Together these used 1.8 vCPU-hours."]}}